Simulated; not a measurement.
{"formula": "Mg5SeS4", "space_group": "I4/mmm", "property": "refractive index and optical absorption", "method": {"name": "r²SCAN by independent particles, moved to HSE06's gap, without excitons, local fields, phonons or spin–orbit coupling", "program": "dft", "known_error": "In our tests on 54 crystals with direct gaps over 1.2 eV, it missed the refractive index measured below the gap by 3% on average, while Abbe numbers were about a quarter too high, and absorption near the edge was often only half the measured."}, "notes": ["The onsets share the error of HSE06's gap. In our tests on 150 semiconductors to which it gave 1 to 4 eV, HSE06 missed the measured gap by 0.3 eV on average, and was up to about 1 eV too narrow in ionic ones.", "Coordinates of k are in the reciprocal axes of the conventional cell.", "The remaining notes are on the crystal's structure and ground state.", "The gap in r²SCAN is typically 20 to 30% too narrow, by our tests."], "caution": "Some of these results are doubtful; see the notes after them.", "structure": {"cell": {"a": 3.722, "c": 26.273}, "sites": [["Mg", "2a", 0, 0, 0], ["Mg", "4e", 0, 0, 0.2003], ["Mg", "4e", 0, 0, 0.3964], ["Se", "2b", 0, 0, 0.5], ["S", "4e", 0, 0, 0.1018], ["S", "4e", 0, 0, 0.2989]], "relaxed_in": "r²SCAN", "starting_structure": "a calculated one from the Alexandria database"}, "values": {"refractive_index_at_long_wavelengths": 2.27, "electronic_permittivity": 5.13, "refractive_index_at_589_nm": 2.34, "birefringence_at_long_wavelengths": 0.002, "birefringence_at_589_nm": 0.002, "abbe_number": 23, "onset_of_direct_absorption_at_1_per_μm_eV": 4.67, "onset_above_band_gap_eV": 1.16, "onset_of_direct_absorption_at_10_per_μm_eV": 5.32, "direct_absorption_at_589_nm_per_μm": 0, "efficiency_of_an_ideal_solar_cell_0.5_μm_thick_by_direct_absorption_percent": 0.0}, "ground_state": {"method": "r²SCAN", "program": "dft", "energy_above_hull_meV_per_atom": 13, "magnetic_order": "none"}, "notes_on_the_results": {"notes": ["Every transition is moved up by 0.30 eV, which makes the least direct gap 3.66 eV, as in HSE06. The band gap in HSE06 is 3.51 eV, and without phonons nothing is absorbed between the two.", "The transition across r²SCAN's least direct gap, at a point near k = (0, 0, 0.75), is weak: its Kane energy 2|p|²/m is 0.04 eV, as a mean over polarisations (0.07 across c and 0.00 along c). That is summed over the 2 transitions within about 0.03 eV of the lowest. The first transition at that point whose mean Kane energy is 1 eV or more lies 1.58 eV higher.", "Direct absorption that is under 1 per μm, but can still matter in a thick piece, begins at the least direct gap of 3.66 eV.", "The polarisations' onsets lie close together: their spread, from where one reaches 1 per μm to where all do, is 0.03 eV.", "Up to 11 eV, the mean ε₂, smoothed, has peaks of 17 at 6.9 eV and 10 at 8.4 eV.", "Spin–orbit coupling, which is left out, narrows the band gap by 0.07 eV, and may move the onsets by as much."]}, "run_times": {"this_property": ["HSE06 single point with band energies (10 atoms, 25 k-points, bands at 4 k-points): 18 s on 16 vCPUs (AMD EPYC).", "r²SCAN single point with independent-particle optics, 2 runs (10 atoms, 128 k-points): 9 s (1 k-point for the optics, 18 empty bands) and 1.7 min (37 empty bands) on 4 vCPUs (AMD EPYC).", "Together these used 12 vCPU-minutes."]}}